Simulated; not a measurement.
{"formula": "BaCa2MgTe4", "space_group": "Cmcm", "property": "relaxed structure and formation energy", "method": {"name": "r²SCAN+rVV10", "program": "dft"}, "notes": ["A learned potential took the relaxation's first steps, and DFT finished it. No distortion of lower symmetry was looked for, except any that an order of spins or orbitals brings, so the crystal may be unstable against one.", "The values with spin–orbit coupling rest on a further run, with no atom moved. All the others leave it out.", "The hull is built from a list of measured and predicted phases of these elements, in the same method. Most of those were relaxed by a learned potential and then loosely by DFT, which in a few left the potential's cell as it was.", "A label such as Te1 counts that element's sites, in the structure's order.", "The formation energy is relative to bcc Ba, fcc Ca, hcp Mg and trigonal Te.", "Our list of phases has no other structure of this formula, so none was compared.", "The gap in r²SCAN+rVV10 is typically 20 to 30% too narrow, by our tests.", "With spin–orbit coupling a gap in r²SCAN+rVV10 is usually too narrow, so it needn't be nearer the real one than the gap without."], "structure": {"cell": {"a": 4.57, "b": 15.316, "c": 15.656}, "sites": [["Ba", "4c", 0, 0.1226, 0.25], ["Ca", "8f", 0, 0.3723, 0.0535], ["Mg", "4c", 0, 0.8479, 0.25], ["Te", "4a", 0, 0, 0], ["Te", "4c", 0, 0.4501, 0.25], ["Te", "8f", 0, 0.2653, 0.616]], "relaxed_in": "r²SCAN+rVV10", "before_relaxation": {"source": "a calculated one from the Alexandria database", "space_group": "Cmcm", "cell": {"a": 4.605, "b": 15.483, "c": 15.825}, "sites": [["Ba", "4c", 0, 0.1242, 0.25], ["Ca", "8f", 0, 0.3729, 0.0537], ["Mg", "4c", 0, 0.8485, 0.25], ["Te", "4a", 0, 0, 0], ["Te", "4c", 0, 0.4509, 0.25], ["Te", "8f", 0, 0.2645, 0.6159]]}}, "values": {"formation_energy_eV_per_atom": -1.705, "energy_above_hull_meV_per_atom": 46, "cohesive_energy_eV_per_atom": 4.02, "band_gap_eV": 1.73, "gap_is_direct": false, "least_direct_gap_eV": 2.02, "density_g_per_cm3": 4.56, "volume_Å3_per_atom": 34.25, "magnetic_order": "none", "formation_energy_with_spin_orbit_eV_per_atom": -1.697, "band_gap_with_spin_orbit_eV": 1.54, "least_direct_gap_with_spin_orbit_eV": 1.91, "dimensions_of_bonding": 3, "is_polar": false, "nearest_neighbours_Å": {"Mg–Te": 2.72, "Ca–Te": 3.12, "Ba–Te": 3.49}, "neighbours": {"Ba": "8 Te (2 at 3.49, 4 at 3.55 and 2 at 4.34 Å) and 3 Mg (2 at 4.14 and 1 at 4.21 Å) [1 more Te at 5.02 Å]", "Ca": "6 Te (3 at 3.12, 2 at 3.26 and 1 at 3.30 Å) [CaTe₆ octahedron, angles 85 to 96°]", "Mg": "4 Te (2 at 2.72 and 2 at 2.77 Å) [MgTe₄ tetrahedron, angles 101 to 111°]", "Te1": "4 Ca at 3.12 Å and 2 Ba at 4.34 Å", "Te2": "2 Mg at 2.77 Å (111° apart), 2 Ca at 3.30 Å and 2 Ba at 3.49 Å", "Te3": "1 Mg at 2.72 Å, 3 Ca (1 at 3.12 and 2 at 3.26 Å) and 2 Ba at 3.55 Å"}, "shortest_distances_of_other_pairs_Å": {"Ca–Mg": 3.85}, "lowest_mixture_of_other_formulas": [{"formula": "CaTe", "space_group": "Fm-3m", "share_of_atoms": 0.5, "formation_energy_eV_per_atom": -1.927, "structure_is_from": "the Materials Project"}, {"formula": "Ba2MgTe3", "space_group": "Pnma", "share_of_atoms": 0.375, "formation_energy_eV_per_atom": -1.759, "structure_is_from": "Alexandria"}, {"formula": "MgTe", "space_group": "P6_3mc", "share_of_atoms": 0.125, "formation_energy_eV_per_atom": -1.029, "structure_is_from": "the Materials Project"}], "energy_above_that_mixture_meV_per_atom": 46}, "notes_on_the_results": {"notes": ["Through its 8 Te, Ba shares faces with 2 Ba, edges with 10 Ca and 3 Mg, and corners with 2 Ba, 4 Ca and 2 Mg. Through its 6 Te, Ca shares edges with 5 Ba, 5 Ca and 2 Mg, and corners with 2 Ba, 3 Ca (Ca–Te–Ca 138 to 180°) and 1 Mg. Through its 4 Te, Mg shares edges with 3 Ba and 4 Ca, and corners with 2 Ba, 2 Ca and 2 Mg (Mg–Te–Mg 111°).", "No moments survive from a start with parallel spins.", "The band gap is indirect, from Γ to the zone-boundary point k = (0, 1, 0). The least direct gap lies at a point near k = (0, 0.83, 0). Here k is in the reciprocal axes of the conventional cell."], "on_the_method": {"known_error": "On compounds with a large volume per atom in our tests, it missed measured formation enthalpies by 0.06 eV per atom and volumes by 1.7% on average. Its competing phases and elements may have used any of our builds. Put on one zero, their energies agreed within 0.13 meV per atom in nine of ten, but about one magnetic run in fifty ended in another state."}}, "run_times": {"relaxation_and_ground_state": ["The learned potential PET-MAD, first guess at the structure, which DFT may not use (16 atoms): 14 s on 4 vCPUs (AMD EPYC).", "r²SCAN+rVV10 single point, 2 runs (16 atoms): 8 s (12 k-points) and 29 s (20 k-points, spin-polarised) on 4 vCPUs (AMD EPYC).", "r²SCAN+rVV10 single point (16 atoms, 80 k-points): 12 s on 16 vCPUs (AMD EPYC).", "r²SCAN+rVV10 relaxation (16 atoms, 20 k-points, 5 steps): 10 s on 16 vCPUs (AMD EPYC).", "r²SCAN+rVV10 single point with band energies (16 atoms, 24 k-points, bands at 28 k-points): 13 s on 16 vCPUs (AMD EPYC).", "r²SCAN+rVV10 single point with band energies, 2 runs (16 atoms, 24 k-points): 19 s (bands at 7 k-points) and 20 s (bands at 8 k-points) on 4 vCPUs (AMD EPYC).", "r²SCAN+rVV10+SOC single point with band energies, 2 runs (16 atoms, 12 k-points): 16 s (bands at 11 k-points) and 28 s (with a search for the band edges over many further k-points) on 16 vCPUs (AMD EPYC).", "Together these used 27 vCPU-minutes."]}}